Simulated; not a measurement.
{"formula": "SrSn2Ge2", "space_group": "P-3m1", "property": "Bader charges", "method": {"name": "r²SCAN, with Bader's analysis of the density", "program": "our DFT code", "known_error": "In our tests on over 100 crystals, our DFT code's and VASP's mean charges of an element differed by 0.01 e in the median, and by about 0.3 e at most, in perchlorates, where our DFT code's match a calculation with all the electrons."}, "notes": ["A Bader charge is not an oxidation state: in a salt it's usually smaller, and in an alloy it also counts how the atoms share the space.", "Our own script averages the atoms' charges, and gives any maximum of the density on a bond between two like atoms of a non-metal or metalloid to those atoms.", "Electrons between the atoms, as in an electride, count as an atom's unless the density has a maximum there.", "The values leave out spin–orbit coupling."], "values": {"mean_charges_e": {"Sr": 1.41, "Sn": 0.1, "Ge": -0.81}, "mean_basin_volumes_Å3": {"Sr": 20.7, "Sn": 29.9, "Ge": 30.1}}, "structure": {"cell": {"a": 4.825, "c": 6.972}, "sites": [["Sr", "1a", 0, 0, 0], ["Sn", "2d", "1/3", "2/3", 0.3533], ["Ge", "2d", "1/3", "2/3", 0.7438]], "relaxed_in": "r²SCAN", "starting_structure": "a calculated one from the Alexandria database"}, "ground_state": {"method": "r²SCAN", "program": "our DFT code", "energy_above_hull_meV_per_atom": 105, "magnetic_order": "none"}, "run_times": {"this_property": ["Our DFT code, r²SCAN single point with Bader charges (5 atoms, 700 k-points): 11 s on 4 vCPUs (AMD EPYC)."]}}